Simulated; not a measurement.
{"material": "amorphous Si₃₆Ge₁₄S₅₀", "nominal_atomic_percent": {"Ge": 14.0, "S": 50.0, "Si": 36.0}, "how_its_cells_were_made": "A learned potential (a NEP) cooled 6 melts of about 100 atoms (starting temperature 1200 K) at 0.7 K/ps, under 0.3 GPa, and another, PET-MAD, annealed them. VASP, in r²SCAN+rVV10 without spin, then relaxed each glass's atoms and volume at 0 K. The melts were cooled under a load, which was chosen to bring six trial glasses near their measured densities. So fast a quench leaves more disorder than a real glass has, and the composition may really crystallise or unmix.", "cell": "Number 4 of 6. One cell's values scatter about the glass's.", "atoms_in_the_cell": {"Ge": 14, "S": 50, "Si": 36}, "structure": {"method": "A learned potential's quench, last relaxed in r²SCAN+rVV10 by our DFT code.", "cubic_cell_side_angstrom": 13.718, "positions_angstrom": {"Ge": [[11.5, 5.57, 7.81], [8.48, 4.72, 11.61], [10.53, 7.08, 9.57], [10.94, 4.07, 11.88], [8.57, 9.03, 12.45], [13.57, 13.18, 7.38], [11.41, 6.53, 11.87], [2.45, 1.45, 7.6], [4.22, 10.59, 9.89], [9.99, 10.37, 11.03], [11.29, 3.02, 9.71], [6.4, 3.38, 11.1], [2.48, 12.7, 7.66], [4.77, 12.88, 8.82]], "S": [[5.53, 1.17, 0.09], [1.53, 3.16, 10.72], [12.71, 3.21, 4.54], [12.68, 10.04, 8.31], [3.89, 0.53, 10.73], [5.43, 4.12, 1.91], [1.37, 9.55, 10.6], [0.68, 0.16, 13.32], [10.87, 13.16, 8.3], [7.32, 12.29, 0.11], [10.14, 7.95, 1.8], [4.26, 1.85, 4.29], [2.17, 6.43, 6.51], [5.59, 9.41, 1.06], [1.99, 9.69, 6.72], [6.68, 10.11, 9.64], [9.5, 9.95, 7.36], [5.47, 5.72, 5.38], [4.35, 5.51, 8.86], [7.73, 12.6, 6.49], [8.17, 5.73, 13.66], [11.78, 6.54, 5.74], [2.48, 4.89, 3.67], [2.61, 2.76, 1.11], [4.31, 11.23, 12.13], [13.63, 6.82, 12.38], [0.67, 12.86, 9.6], [8.24, 13.38, 3.26], [3.56, 12.25, 4.85], [4.56, 4.28, 12.26], [10.36, 3.84, 6.92], [3.79, 8.7, 4.17], [0.87, 0.57, 3.19], [9.18, 1.58, 0.58], [13.05, 4.25, 1.39], [8.49, 1.35, 9.76], [1.01, 10.8, 3.41], [5.05, 7.74, 11.65], [0.22, 1.98, 7.51], [10.94, 12.45, 4.82], [13.05, 10.2, 13.46], [10.65, 11.39, 1.55], [5.11, 8.39, 7.4], [9.99, 4.48, 3.31], [3.31, 12.9, 1.5], [13.62, 5.22, 8.56], [5.77, 2.64, 7.26], [8.5, 9.96, 4.16], [2.47, 8.5, 0.02], [7.73, 5.96, 7.85]], "Si": [[8.84, 12.02, 4.77], [3.46, 5.01, 5.57], [7.51, 10.2, 0.49], [2.56, 10.32, 4.78], [10.74, 9.36, 8.99], [4.67, 3.08, 0.22], [13.54, 10.92, 10.05], [3.16, 2.33, 9.66], [11.67, 3.29, 2.69], [3.37, 8.15, 6.19], [4.36, 9.32, 12.98], [9.07, 11.95, 8.03], [3.86, 2.78, 6.23], [10.32, 13.09, 2.86], [0.7, 8.81, 12.49], [7.68, 13.67, 11.19], [11.08, 1.23, 1.64], [8.15, 11.65, 10.14], [5.7, 6.35, 7.43], [5.77, 1.14, 11.68], [13.56, 3.22, 9.33], [12.8, 3.44, 13.1], [12.06, 11.25, 11.85], [1.81, 0.64, 1.27], [5.09, 3.52, 9.1], [10.58, 0.78, 10.02], [9.67, 7.27, 13.51], [11.17, 4.6, 5.1], [3.73, 3.38, 2.94], [11.16, 13.41, 12.12], [2.16, 12.57, 3.27], [8.99, 13.51, 13.1], [6.97, 8.33, 10.9], [12.43, 1.15, 13.45], [8.18, 6.54, 9.9], [9.18, 9.89, 2.11]]}}, "density": {"method": "The volume that VASP's r²SCAN+rVV10 gave after the learned potential's quench.", "known_error": "It was about 4% under the measured density in 32 chalcogenide glasses and films.", "g_per_cm3": 2.34}, "thermal_conductivity": {"method": "Calculated by the harmonic theory of Allen and Feldman, in r²SCAN+rVV10 without spin, by our plane-wave PAW DFT code. That relaxed the cell's atoms again at its volume, to 0.003 eV/Å, and found its force constants by perturbation theory, at 300 eV and Γ. They were interpolated to 4×4×4 wavevectors, with the long-ranged forces of the Born charges. A mode's diffusivity sums its couplings to the others by the heat flux, and we gave that sum's delta function a Gaussian's standard deviation of 0.76 meV, which is four spacings of the lower half of the modes. The modes have Bose–Einstein statistics, and the structure is frozen at every temperature. Anharmonicity, the long free paths of sound waves, any electrons' heat and a film's interfaces are left out.", "known_error": "It usually reads low, and it failed its check on changes. For about 35 chalcogenide glasses and films at room temperature, it gave a median of about 0.75 of the measured value, and 0.6 to 1.15 for eight in ten. Most bulk selenides read about 0.7, as did Ge₂Sb₂Te₅, the best-measured film, while one laboratory's films and two Te-rich glasses mostly read high. It followed the changes among bulk Ge–Ga–Se glasses, but among like tellurides it did worse than assuming none. Other temperatures are unchecked, and many such glasses soften or crystallise below 600 K.", "at_300_k_w_per_m_k": 0.273, "along_x_y_and_z_at_300_k_w_per_m_k": [0.235, 0.294, 0.291], "by_temperature_w_per_m_k": {"100 K": 0.203, "150 K": 0.236, "200 K": 0.255, "250 K": 0.266, "300 K": 0.273, "400 K": 0.281, "500 K": 0.286, "600 K": 0.288}}, "dielectric_response": {"method": "Perturbation theory in r²SCAN+rVV10 by our DFT code, on one shifted k-point, with the ions' part from the harmonic modes at Γ. One soft mode can dominate that part in a cell.", "known_error": "These weren't checked against measurements, and defect levels in a quenched cell's gap can inflate them. In 99 chalcogenide cells the electronic constant was a median 6% above that of a method in VASP, and the static one 9%.", "electronic_dielectric_constant": 6.15, "static_dielectric_constant": 8.66, "mean_born_charges_e": {"Ge": 0.68, "S": -1.52, "Si": 1.85}}, "run_times": ["r²SCAN+rVV10 relaxation, perturbation theory with a field and Allen–Feldman sums in our DFT code (100 atoms): 411 s on 16 vCPUs (AMD EPYC)."]}